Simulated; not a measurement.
{"formula": "RbLi4NbO5", "space_group": "P-1", "property": "refractive index and optical absorption", "method": {"name": "r²SCAN by independent particles, moved to HSE06's gap, without excitons, local fields, phonons or spin–orbit coupling", "program": "dft", "known_error": "In our tests on 54 crystals with direct gaps over 1.2 eV, it missed the refractive index measured below the gap by 3% on average, while Abbe numbers were about a quarter too high, and absorption near the edge was often only half the measured."}, "notes": ["The onsets share the error of HSE06's gap. In our tests on 35 oxides of early transition metals to which it gave over 4 eV, HSE06's gap was always wider than the measured one, mostly an edge of absorption, by 1.0 eV on average.", "Coordinates of k are in the reciprocal axes of the conventional cell.", "The remaining notes are on the crystal's structure and ground state.", "In a wide-gap oxide of Ti, V, Nb, Ta, Mo or W, the gap in r²SCAN is typically 0 to 15% below the measured edge of absorption, by our tests."], "structure": {"cell": {"a": 5.822, "b": 5.905, "c": 8.354, "alpha": 80.35, "beta": 79.28, "gamma": 60.44}, "sites": [["Rb", "2i", 0.1473, 0.25, 0.4033], ["Li", "2i", 0.2053, 0.3879, 0.92], ["Li", "2i", 0.3042, 0.6041, 0.0964], ["Li", "2i", 0.3434, 0.9929, 0.1187], ["Li", "2i", 0.4542, 0.6579, 0.38], ["Nb", "2i", 0.2017, 0.9445, 0.8009], ["O", "2i", 0.0174, 0.7638, 0.9615], ["O", "2i", 0.1432, 0.8227, 0.2727], ["O", "2i", 0.3332, 0.1916, 0.732], ["O", "2i", 0.3564, 0.7247, 0.6316], ["O", "2i", 0.5002, 0.2417, 0.0537]], "relaxed_in": "r²SCAN", "starting_structure": "a guess, made by putting other elements into another crystal's structure, and relaxing or resizing it with learned potentials"}, "values": {"refractive_index_at_long_wavelengths": 1.84, "electronic_permittivity": 3.4, "refractive_index_at_589_nm": 1.88, "refractive_index_at_589_nm_by_polarisation": {"at 26° from c": 1.85, "at 35° from b": 1.88, "at 8° from a": 1.9}, "birefringence_at_long_wavelengths": 0.04, "birefringence_at_589_nm": 0.046, "abbe_number": 37, "onset_of_direct_absorption_at_1_per_μm_eV": 5.64, "onset_above_band_gap_eV": 0.07, "onset_of_direct_absorption_at_10_per_μm_eV": 5.94, "direct_absorption_at_589_nm_per_μm": 0, "efficiency_of_an_ideal_solar_cell_0.5_μm_thick_by_direct_absorption_percent": 0.0}, "ground_state": {"method": "r²SCAN", "program": "dft", "energy_above_hull_meV_per_atom": 0, "magnetic_order": "none"}, "notes_on_the_results": {"notes": ["Every transition is moved up by 1.10 eV, which makes the least direct gap 5.62 eV, as in HSE06. The band gap in HSE06 is 5.57 eV, and without phonons nothing is absorbed between the two.", "The transition across r²SCAN's least direct gap, at the zone-boundary point k = (0, 0.5, 0), is forbidden or nearly so: its Kane energy 2|p|²/m is under 0.01 eV. The first transition at that point whose mean Kane energy is 1 eV or more lies 0.32 eV higher.", "Some polarisation reaches 1 per μm at 5.62 eV, and at 5.94 eV all of them do, a spread of 0.32 eV. The first polarisation lies at 6° from a and the last at 38° from c, 82° apart.", "Up to 13 eV, the mean ε₂, smoothed by 0.1 eV, has peaks of 5.6 at 6.9 eV and 4.3 at 9.9 eV."]}, "run_times": {"this_property": ["HSE06 single point with band energies (22 atoms, 24 k-points, bands at 6 k-points): 10 s on 16 vCPUs (AMD EPYC).", "r²SCAN single point with independent-particle optics (22 atoms, 75 k-points, 132 bands, k·p interpolation between the k-points): 43 s on 16 vCPUs (Intel Xeon).", "r²SCAN single point with independent-particle optics (22 atoms, 75 k-points, 1 k-point for the optics, 48 empty bands): 20 s on 16 vCPUs (Intel Xeon).", "Together these used 19 vCPU-minutes."]}}